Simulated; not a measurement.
{"series": "Core levels after adsorption of InMe3 on Si(100)", "what_changes": "how the surface is ended", "about": "These values are gathered from the members' own records, and the series may have further members that aren't given here. A pair of members is compared in the methods that have both. The methods disagree on it if two put it in opposite orders, each by more than any stated margin, and it's otherwise too close to tell if one is within that margin. Signs are counted likewise. A percentage is null where the mean size is within the margin. Agreement between methods doesn't show that they're right.", "quantities": [{"quantity": "In 3d5/2 binding energy from the clean face's vacuum level, in eV", "methods_and_checks": ["Plane-wave PAW DFT in VASP 6.6.1, as the difference of total energies with and without a core hole, corrected on a surface for the hole's periodic images. Each functional takes the same structure, which r²SCAN+rVV10 in our DFT code relaxed, mostly from a learned potential's proposal. Each element's binding energies are tied to one measured line, so the functionals' agreement on their size shows little, and it's their changes between members that test them. The runs have a frozen core, and on our test molecules r²SCAN's 2p shifts of Al, Si, P and S were on average 6 to 7% larger than all-electron PySCF's, by up to 0.6 eV, and some metals' were off by as large a share or more. A small shift whose initial- and final-state parts nearly cancel can be off by a larger one. A member with unlike atoms of an element gives the sort that its note names. Unless the quantity names an element, that atom can be of another element from one member to the next, as the one that binds comes first. Outside metals each face has its own zero, its vacuum level, so a change of binding energy between faces includes that of their potentials, and spectra wouldn't show it as it stands. Members can differ in their site and coverage, and their own records have the known errors."], "members": [{"member": "bare Si(100), with buckled dimers (p(2×2))", "note": "3d5/2 of In in InMe3, bonded to 3 C, and to Si of the surface; its sort is unchecked against measurements", "r²SCAN": 447.73, "HSE06": 447.66, "PBEsol": 447.77}, {"member": "Si(100)-(2×1), with one NH₂ and one H on each dimer, and every NH₂ on the same side of the row", "note": "3d5/2 of In in InMe3, bonded to 3 C, and to N of the surface; its sort is unchecked against measurements", "r²SCAN": 447.82, "HSE06": 447.83, "PBEsol": 447.79}, {"member": "Si(100)-(2×1), with one OH and one H on each dimer, and every OH on the same side of the row", "note": "3d5/2 of In in InMe3, bonded to 3 C, and to O of the surface; its sort is unchecked against measurements", "r²SCAN": 448.42, "HSE06": 448.42, "PBEsol": 448.38}], "agreement": {"margin": 0.1, "all methods": {"on_each_member's_sign": {"agree": 3, "disagree": 0}, "on_each_pair's_order": {"agree": 2, "disagree": 0, "too_close_to_tell": 1}}, "HSE06 against r²SCAN": {"on_each_member's_sign": {"agree": 3, "disagree": 0}, "on_each_pair's_order": {"agree": 2, "disagree": 0, "too_close_to_tell": 1}, "mean_difference": -0.02, "mean_absolute_difference_as_percent_of_the_mean_size": 0.0, "mean_absolute_difference_in_changes_between_members_as_percent_of_their_mean_size": 11.6}, "PBEsol against r²SCAN": {"on_each_member's_sign": {"agree": 3, "disagree": 0}, "on_each_pair's_order": {"agree": 2, "disagree": 0, "too_close_to_tell": 1}, "mean_difference": -0.01, "mean_absolute_difference_as_percent_of_the_mean_size": 0.0, "mean_absolute_difference_in_changes_between_members_as_percent_of_their_mean_size": 11.6}}}, {"quantity": "shift from free InMe3's In bonded to 3 C, in eV", "methods_and_checks": ["Plane-wave PAW DFT in VASP 6.6.1, as the difference of total energies with and without a core hole, corrected on a surface for the hole's periodic images. Each functional takes the same structure, which r²SCAN+rVV10 in our DFT code relaxed, mostly from a learned potential's proposal. Each element's binding energies are tied to one measured line, so the functionals' agreement on their size shows little, and it's their changes between members that test them. The runs have a frozen core, and on our test molecules r²SCAN's 2p shifts of Al, Si, P and S were on average 6 to 7% larger than all-electron PySCF's, by up to 0.6 eV, and some metals' were off by as large a share or more. A small shift whose initial- and final-state parts nearly cancel can be off by a larger one. A member with unlike atoms of an element gives the sort that its note names. Unless the quantity names an element, that atom can be of another element from one member to the next, as the one that binds comes first. Outside metals each face has its own zero, its vacuum level, so a change of binding energy between faces includes that of their potentials, and spectra wouldn't show it as it stands. Members can differ in their site and coverage, and their own records have the known errors."], "members": [{"member": "bare Si(100), with buckled dimers (p(2×2))", "note": "3d5/2 of In in InMe3, bonded to 3 C, and to Si of the surface; counted from free InMe3's In bonded to 3 C; its sort is unchecked against measurements", "r²SCAN": -2.76, "HSE06": -2.83, "PBEsol": -2.74}, {"member": "Si(100)-(2×1), with one NH₂ and one H on each dimer, and every NH₂ on the same side of the row", "note": "3d5/2 of In in InMe3, bonded to 3 C, and to N of the surface; counted from free InMe3's In bonded to 3 C; its sort is unchecked against measurements", "r²SCAN": -2.67, "HSE06": -2.67, "PBEsol": -2.71}, {"member": "Si(100)-(2×1), with one OH and one H on each dimer, and every OH on the same side of the row", "note": "3d5/2 of In in InMe3, bonded to 3 C, and to O of the surface; counted from free InMe3's In bonded to 3 C; its sort is unchecked against measurements", "r²SCAN": -2.08, "HSE06": -2.08, "PBEsol": -2.12}], "agreement": {"margin": 0.1, "all methods": {"on_each_member's_sign": {"agree": 3, "disagree": 0}, "on_each_pair's_order": {"agree": 2, "disagree": 0, "too_close_to_tell": 1}}, "HSE06 against r²SCAN": {"on_each_member's_sign": {"agree": 3, "disagree": 0}, "on_each_pair's_order": {"agree": 2, "disagree": 0, "too_close_to_tell": 1}, "mean_difference": -0.0233, "mean_absolute_difference_as_percent_of_the_mean_size": 0.9, "mean_absolute_difference_in_changes_between_members_as_percent_of_their_mean_size": 10.3}, "PBEsol against r²SCAN": {"on_each_member's_sign": {"agree": 3, "disagree": 0}, "on_each_pair's_order": {"agree": 2, "disagree": 0, "too_close_to_tell": 1}, "mean_difference": -0.02, "mean_absolute_difference_as_percent_of_the_mean_size": 1.3, "mean_absolute_difference_in_changes_between_members_as_percent_of_their_mean_size": 8.8}}}, {"quantity": "C 1s binding energy from the clean face's vacuum level, in eV", "methods_and_checks": ["Plane-wave PAW DFT in VASP 6.6.1, as the difference of total energies with and without a core hole, corrected on a surface for the hole's periodic images. Each functional takes the same structure, which r²SCAN+rVV10 in our DFT code relaxed, mostly from a learned potential's proposal. Each element's binding energies are tied to one measured line, so the functionals' agreement on their size shows little, and it's their changes between members that test them. The runs have a frozen core, and on our test molecules r²SCAN's 2p shifts of Al, Si, P and S were on average 6 to 7% larger than all-electron PySCF's, by up to 0.6 eV, and some metals' were off by as large a share or more. A small shift whose initial- and final-state parts nearly cancel can be off by a larger one. A member with unlike atoms of an element gives the sort that its note names. Unless the quantity names an element, that atom can be of another element from one member to the next, as the one that binds comes first. Outside metals each face has its own zero, its vacuum level, so a change of binding energy between faces includes that of their potentials, and spectra wouldn't show it as it stands. Members can differ in their site and coverage, and their own records have the known errors."], "members": [{"member": "bare Si(100), with buckled dimers (p(2×2))", "note": "1s of C in InMe3, bonded to 3 H and In; its sort is unchecked against measurements", "r²SCAN": 287.27, "HSE06": 287.25, "PBEsol": 287.39}, {"member": "Si(100)-(2×1), with one NH₂ and one H on each dimer, and every NH₂ on the same side of the row", "note": "1s of C in InMe3, bonded to 3 H and In; its sort is unchecked against measurements", "r²SCAN": 287.33, "HSE06": 287.38, "PBEsol": 287.42}, {"member": "Si(100)-(2×1), with one OH and one H on each dimer, and every OH on the same side of the row", "note": "1s of C in InMe3, bonded to 3 H and In; its sort is unchecked against measurements", "r²SCAN": 287.5, "HSE06": 287.55, "PBEsol": 287.58}], "agreement": {"margin": 0.1, "all methods": {"on_each_member's_sign": {"agree": 3, "disagree": 0}, "on_each_pair's_order": {"agree": 2, "disagree": 0, "too_close_to_tell": 1}}, "HSE06 against r²SCAN": {"on_each_member's_sign": {"agree": 3, "disagree": 0}, "on_each_pair's_order": {"agree": 2, "disagree": 0, "too_close_to_tell": 1}, "mean_difference": 0.0267, "mean_absolute_difference_as_percent_of_the_mean_size": 0.0, "mean_absolute_difference_in_changes_between_members_as_percent_of_their_mean_size": 30.4}, "PBEsol against r²SCAN": {"on_each_member's_sign": {"agree": 3, "disagree": 0}, "on_each_pair's_order": {"agree": 2, "disagree": 0, "too_close_to_tell": 1}, "mean_difference": 0.0967, "mean_absolute_difference_as_percent_of_the_mean_size": 0.0, "mean_absolute_difference_in_changes_between_members_as_percent_of_their_mean_size": 17.4}}}, {"quantity": "shift from free InMe3's C bonded to 3 H and In, in eV", "methods_and_checks": ["Plane-wave PAW DFT in VASP 6.6.1, as the difference of total energies with and without a core hole, corrected on a surface for the hole's periodic images. Each functional takes the same structure, which r²SCAN+rVV10 in our DFT code relaxed, mostly from a learned potential's proposal. Each element's binding energies are tied to one measured line, so the functionals' agreement on their size shows little, and it's their changes between members that test them. The runs have a frozen core, and on our test molecules r²SCAN's 2p shifts of Al, Si, P and S were on average 6 to 7% larger than all-electron PySCF's, by up to 0.6 eV, and some metals' were off by as large a share or more. A small shift whose initial- and final-state parts nearly cancel can be off by a larger one. A member with unlike atoms of an element gives the sort that its note names. Unless the quantity names an element, that atom can be of another element from one member to the next, as the one that binds comes first. Outside metals each face has its own zero, its vacuum level, so a change of binding energy between faces includes that of their potentials, and spectra wouldn't show it as it stands. Members can differ in their site and coverage, and their own records have the known errors."], "members": [{"member": "bare Si(100), with buckled dimers (p(2×2))", "note": "1s of C in InMe3, bonded to 3 H and In; counted from free InMe3's C bonded to 3 H and In; its sort is unchecked against measurements", "r²SCAN": -2.08, "HSE06": -2.14, "PBEsol": -2.08}, {"member": "Si(100)-(2×1), with one NH₂ and one H on each dimer, and every NH₂ on the same side of the row", "note": "1s of C in InMe3, bonded to 3 H and In; counted from free InMe3's C bonded to 3 H and In; its sort is unchecked against measurements", "r²SCAN": -2.02, "HSE06": -2.01, "PBEsol": -2.05}, {"member": "Si(100)-(2×1), with one OH and one H on each dimer, and every OH on the same side of the row", "note": "1s of C in InMe3, bonded to 3 H and In; counted from free InMe3's C bonded to 3 H and In; its sort is unchecked against measurements", "r²SCAN": -1.85, "HSE06": -1.84, "PBEsol": -1.89}], "agreement": {"margin": 0.1, "all methods": {"on_each_member's_sign": {"agree": 3, "disagree": 0}, "on_each_pair's_order": {"agree": 2, "disagree": 0, "too_close_to_tell": 1}}, "HSE06 against r²SCAN": {"on_each_member's_sign": {"agree": 3, "disagree": 0}, "on_each_pair's_order": {"agree": 2, "disagree": 0, "too_close_to_tell": 1}, "mean_difference": -0.0133, "mean_absolute_difference_as_percent_of_the_mean_size": 1.3, "mean_absolute_difference_in_changes_between_members_as_percent_of_their_mean_size": 30.4}, "PBEsol against r²SCAN": {"on_each_member's_sign": {"agree": 3, "disagree": 0}, "on_each_pair's_order": {"agree": 2, "disagree": 0, "too_close_to_tell": 1}, "mean_difference": -0.0233, "mean_absolute_difference_as_percent_of_the_mean_size": 1.2, "mean_absolute_difference_in_changes_between_members_as_percent_of_their_mean_size": 17.4}}}]}